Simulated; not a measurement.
{"formula": "Sr2CaWO6", "space_group": "P2_1/c", "property": "pair of antisites", "of": {"defect": "Ca and Sr on each other's sites", "charge": 0}, "method": {"name": "r²SCAN supercell, relaxed in a fixed cell", "program": "dft", "known_error": "It wasn't checked against measurement; in our tests larger cells changed it by up to 0.52 eV, and may change it by more where the two atoms aren't neighbours or leave their sites."}, "notes": ["Two nearby atoms of unlike elements, from among Ca, Sr and W, were exchanged in a supercell of 80 atoms that repeats every 11.5 Å, and all atoms were relaxed in the fixed cell.", "Only the neutral defect was calculated, though in a crystal with a gap a charged one may cost less.", "The values leave out spin–orbit coupling.", "The remaining notes are on the crystal's structure and ground state.", "In a wide-gap oxide of Ti, V, Nb, Ta, Mo or W, the gap in r²SCAN is typically 0 to 15% below the measured edge of absorption, by our tests."], "values": {"energy_to_exchange_two_nearby_atoms_eV": 1.03}, "structure": {"cell": {"a": 5.759, "b": 5.876, "c": 10.026, "beta": 125.22}, "sites": [["Sr", "4e", 0.2391, 0.0426, 0.7485], ["Ca", "2a", 0, 0, 0], ["W", "2d", 0.5, 0, 0.5], ["O", "4e", 0.1918, 0.1874, 0.4602], ["O", "4e", 0.2691, 0.7325, 0.4524], ["O", "4e", 0.3557, 0.0271, 0.2733]], "relaxed_in": "r²SCAN", "starting_structure": "a measured one from the Crystallography Open Database"}, "ground_state": {"method": "r²SCAN", "program": "dft", "energy_above_hull_meV_per_atom": 0, "magnetic_order": "none"}, "notes_on_the_results": {"notes": ["The cheapest pair is Ca–Sr (3.59 Å), whose exchange takes 1.03 eV.", "The mean distance to the atoms that were nearest to each site goes from 2.30 to 2.40 Å with Sr on Ca's site (6 O) and from 2.61 to 2.49 Å with Ca on Sr's site (6 O, which end at 2.36 to 2.71 Å).", "The crystal's gap in r²SCAN is 3.59 eV, and the swap leaves no level deep in it, and no free electrons or holes.", "One Sr lies 6.6 Å away, about as far as the supercell reaches, yet its bond to one O, which is 4.2 Å from the defect, goes from 2.87 to 3.01 Å. So the distortion may be that of the defect and its copies together, and a lone one's may differ. A learned potential (PET-OMat) gave DFT its first guesses, and found no other low minimum by pushing the atoms around this pair, leaving aside any in which it goes back. Also relaxed: Ca–Sr (3.78 Å), 0.01 eV higher; Ca–Sr (3.51 Å), 0.03 eV higher; Ca–Sr (3.37 Å), 0.06 eV higher. Further pairs were relaxed only with that potential, which puts Ca–W (4.11 Å), Ca–W (4.10 Å), Sr–W (3.39 Å) and 3 more higher, though it can misrank them."]}, "run_times": {"this_property": ["The learned potential PET-OMat, relaxations of a supercell with an antisite pair (80 atoms, 10 defect positions): 2.7 min on 16 vCPUs (AMD EPYC).", "r²SCAN relaxation in a fixed cell, 5 runs (80 atoms, 6 k-points, 5 steps): 26 to 36 s each on 16 vCPUs (AMD EPYC), summing to 2.5 min.", "r²SCAN single point, 12 runs (80 atoms): from 30 s (6 k-points, spin-polarised) to 47 s (16 k-points) on 16 vCPUs (AMD EPYC), summing to 7.3 min.", "r²SCAN single point, 2 runs (20 atoms): 7 s (24 k-points) and 26 s (64 k-points) on 4 vCPUs.", "Together these used 3.4 vCPU-hours.", "Its runs, timed or not, include those on the perfect crystal."]}}